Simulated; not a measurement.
{"formula": "K2SrNb6Cl18", "space_group": "R-3", "property": "surface energy and band edges", "of": {"face": "(1 0 -1 1)", "terminations": ["half a plane of Cl, with Sr at 0.16 Å beneath it as cut", "half a plane of Cl, with Cl at 0.47 Å and 2 Cl at 1.15 Å beneath it as cut"]}, "method": {"name": "r²SCAN on a slab", "program": "dft"}, "notes": ["The cut leaves half of one plane on each side, and a face that ends in a whole plane can have very different values.", "The cut breaks 6.4 K–Cl (3.31 to 3.67 Å), 2.9 Sr–Cl (2.92 Å) and 0.6 Nb–Cl (2.63 Å) bonds per nm², for the two new faces together.", "The slab's two sides differ, so its energy and stress are their means, and any pair of numbers is in the order of the terminations.", "The slab is bare and stoichiometric. A learned potential (PET-OMat) chose its cut.", "The remaining notes are on the crystal's structure and ground state.", "The gap of a halide in r²SCAN is typically 25 to 35% too narrow, by our tests."], "caution": "Some of these results are doubtful; see the notes after them.", "values": {"mean_surface_energy_J_per_m2": null, "ionisation_energy_eV": null, "electron_affinity_eV": null}, "structure": {"cell": {"a": 9.397, "c": 26.126}, "sites": [["K", "6c", 0, 0, 0.2777], ["Sr", "3a", 0, 0, 0], ["Nb", "18f", 0.029, 0.1924, 0.5455], ["Cl", "18f", 0.0341, 0.2255, 0.3917], ["Cl", "18f", 0.0425, 0.2758, 0.937], ["Cl", "18f", 0.0727, 0.248, 0.1667]], "relaxed_in": "r²SCAN", "starting_structure": "a measured one from the Crystallography Open Database", "slab": {"atoms": 162, "thickness_A": 23.3, "surface_cell": {"a": 10.26, "b": 16.79, "gamma": 95.7}}}, "ground_state": {"method": "r²SCAN", "program": "dft", "energy_above_hull_meV_per_atom": 0, "magnetic_order": "none"}, "notes_on_the_results": {"notes": ["As cut, the slab has an electric field inside, from a polar cut or from charge that passes between its sides, and it wasn't relaxed. Another termination of this face needn't have one. Such a field tilts a slab's levels, and makes its energy depend on its thickness. So its figures are unreliable, and none is given as a value."], "on_the_method": {"known_error": "None applies, since it gives no value."}}, "run_times": {"this_property": ["The learned potential PET-OMat, first guess at the structure, which DFT may not use (27 atoms): 12 s on 4 vCPUs (AMD EPYC).", "The learned potential PET-OMat, screening and relaxations of candidate slabs, 5 runs: from 1.8 min (at most 128 atoms, 1 face) to 9.1 min (at most 128 atoms, 13 faces) on 16 vCPUs, summing to 19 min.", "r²SCAN relaxation in a fixed cell, 10 runs (cell with vacuum): from 26 s (54 atoms, 4 k-points, 6 steps) to 2.4 min (162 atoms, 6 k-points, 4 steps) on 16 vCPUs, summing to 13 min.", "r²SCAN single point, 21 runs: from 12 s (54 atoms, 16 k-points) to 12 min (162 atoms, 24 k-points, cell with vacuum) on 16 vCPUs, summing to 32 min.", "r²SCAN single point, 2 runs (27 atoms, 24 k-points): 46 to 47 s each on 4 vCPUs (Intel Xeon).", "r²SCAN single point with band energies, 5 runs (bands at 14 k-points, cell with vacuum): from 71 s (81 atoms, 6 k-points) to 4.7 min (162 atoms, 6 k-points) on 16 vCPUs, summing to 12 min.", "r²SCAN single point with band energies, 2 runs (27 atoms, bands at 1 k-point): 19 s (16 k-points) and 20 s (25 k-points) on 4 vCPUs (Intel Xeon).", "HSE06 single point with band energies (27 atoms, 25 k-points, bands at 2 k-points): 41 s on 16 vCPUs (AMD EPYC).", "HSE06 single point, 5 runs (cell with vacuum): from 1.8 min (54 atoms, 4 k-points) to 4.8 min (108 atoms, 2 k-points) on 16 vCPUs, summing to 16 min.", "Together these used 25 vCPU-hours.", "These runs were for 6 cuts of its faces together."]}}